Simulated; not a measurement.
{"film": "amorphous Si₂N₂O", "guest": "Pt", "method": "Plane-wave PAW DFT in our DFT code, at Γ, in fixed periodic cells with one added atom of the guest. Many starts were proposed by a learned potential, and r²SCAN found every structure here, with a cutoff of 330 eV, coarse grids and a held total spin. Energies are single points at those structures, with a free spin and the program's search for lower electronic states, in r²SCAN, r²SCAN+rVV10 and PBEsol at 570 eV, and in HSE06 and DD-PBE0 at 510 eV. (The cutoffs are smooth, and the program's warnings quote their upper ends, 10% higher.) Another method may prefer another site, spin or path than r²SCAN's. DD-PBE0 is PBE0 with 1/ε∞ of exact exchange, here 0.3. A full shell with a wide gap was tested for a magnetic state only in r²SCAN. There is no spin–orbit coupling, and no thermal or zero-point term. A cell's highest filled and lowest empty Kohn–Sham levels are given where they lie at the guest, shifted for its images, which can put them outside the gap.", "cells": "The film is modelled by 6 periodic cells, with no surface, which were chosen from 32 for a low energy, a wide gap and few dangling bonds. First the learned potential PET-MAD-S 1.6 quenched 1 from the melt at a median rate of about 60 K/ps, with springs to keep hot anions from pairing; learned NEP potentials quenched 5 from the melt at a median rate of about 4 K/ps and a chosen density, with springs against gas molecules, and the learned PET-MAD-S 1.6 annealed those. r²SCAN, in an earlier build of our DFT code, then aged each by keeping whichever of over 100 local disturbances lowered it, and r²SCAN+rVV10 relaxed it to zero stress. This record uses 3 of them.", "check_against_measurements": "We found no measured energy of solution or charge level to check these against. Ten ions' bonds in silica, two silicate glasses and As₂Se₃ were a mean of 3.7% from those in X-ray absorption, and mostly too long, which missed our mark of 3%. The measured ions have compensating charges nearby, which these lack, and six are in a glass of another composition.", "known_errors": "Cells scatter by a median 0.14 eV, and in 10 trials another seed's first search moved the stablest energy by a mean of 0.15 eV (each about 6% of a typical one), and at worst by 0.65 eV. In cells four times as large, 9 energies at charge +1 moved by a mean of 0.02 eV (about 1%), 16 at +2 by 0.10 eV (2%), and 10 at higher charges by 0.25 eV (5%), and at worst by 0.53 eV. About a tenth of charged sites have a potential that is centred away from the guest, and can be further off. VASP's r²SCAN, at the same structures, differed from 21 energies of solution by a mean of 0.04 eV (1.5%). A search twice as hard found a site over 0.1 eV lower for 16 of 81 charges, and ended that much higher for 3. Real films have rarer and deeper sites, and other defects, than a few small cells do, and their density may differ.", "film_alone": {"atoms_in_a_cell": {"N": 44, "O": 22, "Si": 44}, "density_g_per_cm3": 2.84, "r²SCAN_permittivity_at_Γ_as_a_median_of_three_cells": {"static": 6.3, "optical": 3.3}, "gap_at_Γ_eV": {"r²SCAN": 3.74, "r²SCAN+rVV10": 3.68, "PBEsol": 3.19, "HSE06": 4.68, "DD-PBE0": 5.89}, "flaws_summed_over_these_cells": {"O with 3 bonds": 1, "Si with 5 bonds": 1, "N with 4 bonds": 1, "N with 2 bonds": 1}}, "definitions": "An energy of solution is that of moving one atom from its own crystal (fcc Pt, relaxed in each semilocal method on a dense mesh), or from the vacuum, to the lowest site found in a cell. Any electrons go to or from the middle of that method's gap. A real contact sets another Fermi level, and each eV higher adds the charge × 1 eV, so a negative energy needn't mean that the metal dissolves. A charge is the whole cell's, and needn't be the guest's oxidation state. Its images are corrected by Kumagai and Oba's scheme. Charges from −1 to +3 were tried. A learned potential relaxed over 100 starts in a cell, in its voids and its bonds, and at each charge r²SCAN relaxed the lowest few and some others. In cell 1 r²SCAN also started from low sites found there for Sr. The guest replaces no atom, so a slow reaction with the film could end lower. A charge has values only if r²SCAN leaves no loose electron, hole or spin in the film in at least half of the cells, though the film's own bonds may take up or give a pair of electrons. A level under 0 or over the gap lies in a band. Two of the film's atoms count as bonded up to 0.33 Å over their covalent radii's sum, unless both are Si, Ge, B or P and they share two or more N, O or C neighbours. A bond is listed as broken or made only if their distance also changes by over 0.5 Å, and a metal's contacts with metals, Si or Ge aren't listed.", "stablest_charge_at_mid-gap": {"r²SCAN": "0", "r²SCAN+rVV10": "0", "PBEsol": "0", "HSE06": "0", "DD-PBE0": "0"}, "its_mean_energy_of_solution_eV": {"from_its_crystal": {"r²SCAN": 1.42, "r²SCAN+rVV10": 1.36, "PBEsol": 1.4}, "from_the_free_atom": {"r²SCAN": -4.25, "r²SCAN+rVV10": -4.75, "PBEsol": -5.02, "HSE06": -3.55, "DD-PBE0": -3.47}}, "references'_moments_μB": {"the_free_atom": 2.0}, "mean_charge_levels_over_the_valence_edge_eV": {"r²SCAN": {"+3/+2": -1.42, "+2/+1": -0.24, "+1/0": 0.26, "0/−1": 2.62}, "r²SCAN+rVV10": {"+3/+2": -1.41, "+2/+1": -0.22, "+1/0": 0.26, "0/−1": 2.64}, "PBEsol": {"+3/+2": -1.61, "+2/+1": -0.19, "+1/0": 0.0, "0/−1": 2.65}, "HSE06": {"+3/+2": -1.11, "+2/+1": 0.67, "+1/0": 0.8, "0/−1": 3.44}, "DD-PBE0": {"+3/+2": -0.54, "+2/+1": 1.35, "+1/0": 1.44, "0/−1": 4.1}}, "methods_agree_on": {"the_stablest_charge": true, "the_sign_from_its_crystal": true, "the_sign_from_the_free_atom": true}, "by_charge": {"−1": {"mean_from_its_crystal_eV": {"r²SCAN": 2.17, "r²SCAN+rVV10": 2.16, "PBEsol": 2.45}, "mean_from_the_free_atom_eV": {"r²SCAN": -3.5, "r²SCAN+rVV10": -3.95, "PBEsol": -3.96, "HSE06": -2.44, "DD-PBE0": -2.31}, "r²SCAN_lowest_sites": {"cell 1": {"from_its_crystal_eV": 2.08, "charge_correction_in_that_eV": 0.29, "film's_bonds_changed": {"broken": {"Si–N": 2}}, "neighbours_Å": "Si 2.23, N 2.27, N 2.27, Si 2.35", "guest's_Bader_charge_e": -0.79, "cell's_moment_μB": 1.0, "guest's_Hirshfeld_moment_μB": 0.48, "highest_filled_level": {"over_the_film's_valence_edge_eV": 2.13, "share_on_the_guest": 0.4}, "lowest_empty_level": {"over_the_film's_valence_edge_eV": 3.28, "share_on_the_guest": 0.46}, "atoms_within_3.6_Å_of_the_guest_xyz": "Si -1.17 1.59 -1.05; N -1.97 0.17 1.11; N 1.82 1.32 0.31; Si 1.57 -0.05 -1.75; N 1.37 -1.66 1.95; N 0.06 2.76 -1.09; O -1.62 0.77 -2.40; O -0.13 0.51 3.08; Si -1.59 -0.18 2.71; O 2.26 -1.55 -1.66; Si 1.42 2.94 -0.01; Si 3.01 0.79 1.36; Si 1.20 -0.41 3.20; N 0.79 -0.20 -3.35; Si -0.91 -0.39 -3.35; Si -3.10 1.37 0.93; N -2.52 2.47 -0.34; N -1.28 -1.86 2.79"}, "cell 2": {"from_its_crystal_eV": 2.83, "charge_correction_in_that_eV": 0.3, "film's_bonds_changed": {"broken": {"Si–N": 1}}, "neighbours_Å": "N 2.17, Si 2.25, O 2.37, Si 2.55", "guest's_Bader_charge_e": -0.76, "cell's_moment_μB": 1.0, "guest's_Hirshfeld_moment_μB": 0.41, "highest_filled_level": {"over_the_film's_valence_edge_eV": 1.98, "share_on_the_guest": 0.35}, "lowest_empty_level": {"over_the_film's_valence_edge_eV": 3.06, "share_on_the_guest": 0.4}, "atoms_within_3.6_Å_of_the_guest_xyz": "N 1.11 -1.79 0.54; Si 1.81 0.12 -1.33; O -1.79 0.68 1.41; Si -0.80 2.10 1.20; N -1.42 0.70 -2.43; Si -0.06 -2.51 1.46; N 2.43 1.60 -0.56; O -1.00 -2.13 -1.89; O 0.40 3.02 0.50; O -1.40 -1.79 2.10; Si 1.28 2.91 -0.84; Si -2.05 -0.40 2.59; N 1.35 0.29 -3.04; N 3.02 -1.13 -1.16; Si -1.80 -0.99 -2.75; Si -0.01 1.41 -3.21; Si 2.57 -2.39 -0.07; O 3.06 -0.20 1.77"}, "cell 3": {"from_its_crystal_eV": 1.6, "charge_correction_in_that_eV": 0.28, "film's_bonds_changed": {"broken": {"Si–N": 1}}, "neighbours_Å": "Si 2.30, N 2.32, N 2.37, Si 2.44", "guest's_Bader_charge_e": -0.79, "cell's_moment_μB": 1.0, "guest's_Hirshfeld_moment_μB": 0.53, "highest_filled_level": {"over_the_film's_valence_edge_eV": 0.94, "share_on_the_guest": 0.43}, "lowest_empty_level": {"over_the_film's_valence_edge_eV": 2.04, "share_on_the_guest": 0.5}, "atoms_within_3.6_Å_of_the_guest_xyz": "Si 1.77 -0.90 1.17; N -1.82 1.44 0.03; N 1.73 0.01 -1.61; Si -0.32 2.36 -0.54; N -0.34 1.68 2.45; Si 1.15 -1.37 -2.46; Si -1.90 1.61 1.80; N -0.20 2.12 -2.30; O 0.77 -2.65 -1.54; N 1.17 -0.82 2.82; N 1.32 2.92 -0.11; Si 1.00 1.02 -2.88; O 2.12 -2.42 0.65; N 3.32 -0.22 0.80; Si 3.38 0.11 -0.89; Si 0.39 0.55 3.53; N 0.19 -0.40 -3.57"}}}, "0": {"mean_from_its_crystal_eV": {"r²SCAN": 1.42, "r²SCAN+rVV10": 1.36, "PBEsol": 1.4}, "mean_from_the_free_atom_eV": {"r²SCAN": -4.25, "r²SCAN+rVV10": -4.75, "PBEsol": -5.02, "HSE06": -3.55, "DD-PBE0": -3.47}, "r²SCAN_lowest_sites": {"cell 1": {"from_its_crystal_eV": 1.29, "film's_bonds_changed": "none", "neighbours_Å": "N 2.10, N 2.11, Si 2.22, Si 2.40", "guest's_Bader_charge_e": -0.46, "cell's_moment_μB": 0, "atoms_within_3.6_Å_of_the_guest_xyz": "N -1.46 -1.25 -0.84; N 1.67 1.28 -0.08; Si 0.82 0.73 -1.93; Si -2.35 0.38 -0.31; O -0.37 0.04 2.70; N -2.16 1.66 1.00; Si -0.58 -1.61 -2.40; N 2.18 -0.38 1.95; N -0.27 -0.06 -3.04; Si 3.01 0.54 0.72; N 0.43 2.41 -1.98; Si 1.12 2.91 -0.47; Si 1.13 0.59 2.89; N 0.91 -2.39 -2.11; Si -1.81 -2.80 -0.11; O 2.25 0.08 -2.47; O -0.52 -3.26 0.78; N -3.46 -0.44 0.80"}, "cell 2": {"from_its_crystal_eV": 1.52, "film's_bonds_changed": {"broken": {"Si–N": 1}}, "neighbours_Å": "N 2.07, Si 2.20, N 2.23", "guest's_Bader_charge_e": -0.36, "cell's_moment_μB": 0, "highest_filled_level": {"over_the_film's_valence_edge_eV": 0.52, "share_on_the_guest": 0.51}, "atoms_within_3.6_Å_of_the_guest_xyz": "N 1.15 -1.33 1.09; Si 1.98 0.44 -0.86; N -1.18 0.97 -1.63; O -0.96 -2.07 -1.50; O -1.54 1.15 1.98; Si -1.65 -0.73 -2.12; Si 0.02 -2.12 2.03; N 1.54 0.74 -2.54; N 2.44 1.88 0.05; Si 0.12 1.76 -2.61; O -1.31 -1.33 2.59; O 0.37 3.05 1.08; N 3.16 -0.79 -0.60; Si 2.63 -2.02 0.51; Si -0.90 2.66 1.99; Si 1.31 3.20 -0.23; Si -2.96 1.24 -1.35; Si -1.60 -3.11 -0.45; N -3.19 -0.46 -1.49; N -0.80 -3.31 1.05"}, "cell 3": {"from_its_crystal_eV": 1.44, "film's_bonds_changed": {"broken": {"Si–N": 3}, "made": {"Si–N": 2}}, "neighbours_Å": "N 2.12, Si 2.24, N 2.27, N 2.29", "guest's_Bader_charge_e": -0.31, "cell's_moment_μB": 0, "highest_filled_level": {"over_the_film's_valence_edge_eV": 0.21, "share_on_the_guest": 0.45}, "lowest_empty_level": {"over_the_film's_valence_edge_eV": 2.89, "share_on_the_guest": 0.4}, "atoms_within_3.6_Å_of_the_guest_xyz": "N 0.85 -0.76 -1.79; Si 1.03 -1.76 0.92; N -1.04 0.70 1.90; N 0.65 2.10 -0.63; Si 2.56 -0.70 -1.14; N 2.64 -1.17 0.52; Si 2.24 1.98 -0.17; N -2.99 0.43 -0.28; Si 0.11 0.26 -3.11; N 0.45 -1.72 2.56; Si -2.71 0.74 1.40; O 2.43 1.46 1.43; Si -0.34 -0.34 3.20; N -1.27 1.29 -2.70; Si -2.51 1.65 -1.43; Si -0.25 3.32 0.02; N 2.97 0.94 -1.45; O 1.20 -3.24 0.26; Si 0.33 -2.17 -2.74"}}}, "+1": {"mean_from_its_crystal_eV": {"r²SCAN": 3.02, "r²SCAN+rVV10": 2.94, "PBEsol": 2.98}, "mean_from_the_free_atom_eV": {"r²SCAN": -2.65, "r²SCAN+rVV10": -3.17, "PBEsol": -3.43, "HSE06": -2.01, "DD-PBE0": -1.97}, "r²SCAN_lowest_sites": {"cell 1": {"from_its_crystal_eV": 3.03, "charge_correction_in_that_eV": 0.21, "film's_bonds_changed": {"broken": {"Si–N": 1}}, "neighbours_Å": "N 1.90, N 2.10, Si 2.25", "guest's_Bader_charge_e": -0.11, "cell's_moment_μB": 1.0, "guest's_Hirshfeld_moment_μB": 0.4, "highest_filled_level": {"over_the_film's_valence_edge_eV": -0.52, "share_on_the_guest": 0.31}, "lowest_empty_level": {"over_the_film's_valence_edge_eV": 0.7, "share_on_the_guest": 0.38}, "atoms_within_3.6_Å_of_the_guest_xyz": "N -0.75 0.37 1.71; N 0.58 0.49 -1.96; Si 1.88 0.93 0.84; Si -2.38 0.85 1.39; O 1.39 -2.56 0.02; N -1.73 -1.00 -2.13; Si -0.37 1.99 -2.15; Si -0.11 -0.90 -2.83; N -2.98 0.05 0.02; N -1.88 1.93 -1.46; N 2.40 1.89 -0.43; N 2.94 -0.36 1.03; Si 0.34 0.69 3.05; Si 2.26 1.09 -1.93; Si -2.68 0.38 -1.65; N 1.48 1.71 2.29; O 0.68 -2.26 -2.42; Si 0.40 -3.22 -1.11"}, "cell 2": {"from_its_crystal_eV": 3.01, "charge_correction_in_that_eV": 0.22, "film's_bonds_changed": {"broken": {"Si–N": 1}}, "neighbours_Å": "N 1.97, Si 2.25, N 2.27", "guest's_Bader_charge_e": -0.02, "cell's_moment_μB": 1.0, "guest's_Hirshfeld_moment_μB": 0.49, "lowest_empty_level": {"over_the_film's_valence_edge_eV": 0.17, "share_on_the_guest": 0.45}, "atoms_within_3.6_Å_of_the_guest_xyz": "N 1.04 -1.42 0.88; Si 1.96 0.41 -1.02; N -1.21 0.86 -1.71; O -1.58 1.07 1.82; O -1.00 -2.04 -1.56; Si -0.09 -2.22 1.91; Si -1.75 -0.80 -2.29; N 2.38 1.84 -0.11; O 0.27 2.93 0.89; N 1.45 0.65 -2.66; O -1.39 -1.39 2.44; Si 0.04 1.69 -2.74; N 3.10 -0.85 -0.75; Si -0.98 2.61 1.86; Si 2.62 -2.09 0.34; Si 1.24 3.16 -0.39; Si -3.03 1.17 -1.46"}, "cell 3": {"from_its_crystal_eV": 3.02, "charge_correction_in_that_eV": 0.2, "film's_bonds_changed": {"broken": {"Si–N": 3}, "made": {"Si–N": 2}}, "neighbours_Å": "N 2.15, N 2.19, N 2.23, Si 2.33", "guest's_Bader_charge_e": 0.04, "cell's_moment_μB": 1.0, "guest's_Hirshfeld_moment_μB": 0.49, "lowest_empty_level": {"over_the_film's_valence_edge_eV": -0.05, "share_on_the_guest": 0.47}, "atoms_within_3.6_Å_of_the_guest_xyz": "N 0.92 -0.79 -1.77; N 0.75 1.98 -0.54; N -0.95 0.70 1.89; Si 1.21 -1.75 0.95; N -2.89 0.41 -0.29; Si 2.67 -0.73 -1.18; N 2.76 -1.15 0.51; Si 2.39 1.93 -0.15; Si -2.64 0.74 1.41; N 0.52 -1.71 2.51; Si 0.20 0.23 -3.12; N -1.16 1.27 -2.69; Si -0.25 -0.33 3.21; O 2.54 1.42 1.44; Si -2.42 1.64 -1.44; Si -0.16 3.29 0.06; O 1.22 -3.18 0.21; N 3.07 0.91 -1.46; Si 0.41 -2.20 -2.75; N -1.82 3.03 -0.47"}}}, "+2": {"mean_from_its_crystal_eV": {"r²SCAN": 5.13, "r²SCAN+rVV10": 5.0, "PBEsol": 4.76}, "mean_from_the_free_atom_eV": {"r²SCAN": -0.54, "r²SCAN+rVV10": -1.11, "PBEsol": -1.65, "HSE06": -0.34, "DD-PBE0": -0.37}, "r²SCAN_lowest_sites": {"cell 1": {"from_its_crystal_eV": 5.3, "charge_correction_in_that_eV": 0.99, "film's_bonds_changed": "none", "neighbours_Å": "N 2.06, N 2.07, N 2.18, N 2.23", "guest's_Bader_charge_e": 0.52, "cell's_moment_μB": 0, "lowest_empty_level": {"over_the_film's_valence_edge_eV": 1.26, "share_on_the_guest": 0.46}, "atoms_within_3.6_Å_of_the_guest_xyz": "N -0.95 1.61 0.87; N -1.99 -0.53 -0.15; N 1.91 0.99 -0.32; N 0.37 -2.20 0.08; Si -1.44 -2.27 -0.01; Si -2.39 0.58 1.20; Si -2.16 0.11 -1.86; Si 2.57 0.40 1.25; N 2.37 -1.28 1.22; Si 0.34 2.44 1.72; Si 2.33 0.39 -1.88; O 1.02 0.29 -2.85; Si 2.22 -2.07 -0.33; Si 1.08 -2.19 1.84; N -1.79 1.82 -1.73; N 1.60 1.40 2.34; N -1.23 -1.09 -2.72; Si -2.07 2.53 -0.19; N 0.09 -1.47 2.97; Si 1.77 2.72 -0.72; N 2.79 -1.19 -1.63; O 1.00 3.34 0.55; O -2.45 -0.26 2.54; Si 0.27 -1.03 -3.43"}, "cell 2": {"from_its_crystal_eV": 4.77, "charge_correction_in_that_eV": 0.9, "film's_bonds_changed": {"broken": {"Si–O": 1}}, "neighbours_Å": "O 2.06, O 2.12, N 2.14, N 2.34", "guest's_Bader_charge_e": 0.81, "cell's_moment_μB": 0, "lowest_empty_level": {"over_the_film's_valence_edge_eV": 1.04, "share_on_the_guest": 0.54}, "atoms_within_3.6_Å_of_the_guest_xyz": "O 1.19 0.42 -1.63; O 1.49 -0.99 1.15; N -1.74 0.87 -0.90; N -1.52 -0.42 1.73; Si -2.66 0.04 0.43; N -2.56 -1.59 -0.10; Si -1.63 2.59 -0.51; Si 0.71 -2.11 2.33; N -0.41 -2.95 1.24; Si -1.95 -2.23 1.31; Si 1.62 -0.56 -2.85; N -0.16 3.37 -0.05; O 1.67 -2.04 -2.18; Si -2.30 0.60 -2.60; Si 3.24 -0.93 1.08"}, "cell 3": {"from_its_crystal_eV": 5.3, "charge_correction_in_that_eV": 1.04, "film's_bonds_changed": "none", "neighbours_Å": "N 2.00, O 2.11, N 2.12, N 2.34", "guest's_Bader_charge_e": 0.6, "cell's_moment_μB": 0, "highest_filled_level": {"over_the_film's_valence_edge_eV": -1.92, "share_on_the_guest": 0.33}, "lowest_empty_level": {"over_the_film's_valence_edge_eV": 0.68, "share_on_the_guest": 0.47}, "atoms_within_3.6_Å_of_the_guest_xyz": "N 0.89 0.77 -1.62; O -0.47 -0.93 1.83; N 0.31 2.02 0.57; N -0.19 -1.73 -1.57; Si 0.25 2.40 -1.08; Si 2.50 -0.02 -1.16; Si 0.26 -0.45 -2.76; Si -1.90 -2.03 -1.21; Si 0.03 0.15 3.04; O 1.53 0.51 2.61; N 1.44 -2.69 0.48; N 3.11 -0.18 0.40; N -2.77 -0.54 -1.47; Si 1.23 -2.75 -1.21; Si -0.80 2.65 1.72; O 2.37 -1.63 -1.60; O -0.94 1.43 2.83; Si -1.38 -2.33 1.91; O -1.31 2.60 -1.59; N -2.04 -2.79 0.35"}}}, "+3": {"mean_from_its_crystal_eV": {"r²SCAN": 8.41, "r²SCAN+rVV10": 8.25, "PBEsol": 7.96}, "mean_from_the_free_atom_eV": {"r²SCAN": 2.74, "r²SCAN+rVV10": 2.14, "PBEsol": 1.55, "HSE06": 3.1, "DD-PBE0": 3.11}, "r²SCAN_lowest_sites": {"cell 1": {"from_its_crystal_eV": 8.41, "charge_correction_in_that_eV": 2.02, "film's_bonds_changed": {"broken": {"Si–N": 1}, "made": {"Si–O": 1}}, "neighbours_Å": "N 2.03, N 2.04, N 2.35", "guest's_Bader_charge_e": 0.78, "cell's_moment_μB": 1.0, "guest's_Hirshfeld_moment_μB": 0.18, "lowest_empty_level": {"over_the_film's_valence_edge_eV": -0.67, "share_on_the_guest": 0.2}, "atoms_within_3.6_Å_of_the_guest_xyz": "N -0.77 -0.64 -1.77; N -0.02 2.03 -0.19; N 1.28 0.81 1.80; O 1.86 -0.84 -1.67; O 0.77 -2.72 0.26; Si 0.63 2.45 1.47; Si 0.65 -1.33 -2.59; Si -1.85 2.44 -0.28; O -2.20 -2.17 -0.41; Si 1.82 2.61 -0.69; Si 3.03 0.64 1.04; N -2.36 1.91 1.29; N 2.99 1.37 -0.59; O -0.71 -0.46 3.35; N -2.67 1.72 -1.59; Si 0.76 0.20 3.50"}, "cell 2": {"from_its_crystal_eV": 7.82, "charge_correction_in_that_eV": 2.01, "film's_bonds_changed": {"broken": {"Si–O": 1}}, "neighbours_Å": "O 2.04, N 2.12, O 2.13, N 2.33", "guest's_Bader_charge_e": 0.93, "cell's_moment_μB": 1.0, "guest's_Hirshfeld_moment_μB": 0.24, "atoms_within_3.6_Å_of_the_guest_xyz": "O 1.18 0.45 -1.60; N -1.70 0.93 -0.87; O 1.52 -0.94 1.16; N -1.48 -0.36 1.76; Si -2.63 0.17 0.49; N -2.53 -1.48 -0.07; Si -1.58 2.66 -0.47; N -0.36 -2.87 1.24; Si -1.90 -2.17 1.35; Si 0.76 -2.06 2.36; Si 1.66 -0.51 -2.83; O 1.72 -1.98 -2.14; N -0.11 3.42 -0.01; Si -2.23 0.67 -2.59; Si 3.28 -0.88 1.11"}, "cell 3": {"from_its_crystal_eV": 9.0, "charge_correction_in_that_eV": 2.39, "film's_bonds_changed": "none", "neighbours_Å": "N 2.00, N 2.01, O 2.09, N 2.31", "guest's_Bader_charge_e": 0.79, "cell's_moment_μB": 1.0, "guest's_Hirshfeld_moment_μB": 0.27, "lowest_empty_level": {"over_the_film's_valence_edge_eV": -2.17, "share_on_the_guest": 0.26}, "atoms_within_3.6_Å_of_the_guest_xyz": "N 0.88 0.76 -1.63; N 0.12 1.94 0.51; O -0.49 -0.91 1.82; N -0.21 -1.70 -1.56; Si 0.23 2.40 -1.19; Si 2.53 -0.02 -1.20; Si 0.25 -0.45 -2.78; O 1.49 0.56 2.54; Si 0.02 0.16 3.04; N 1.41 -2.66 0.46; Si -1.93 -2.03 -1.23; N 3.08 -0.17 0.37; N -2.77 -0.53 -1.48; Si 1.21 -2.74 -1.23; O 2.35 -1.62 -1.63; Si -1.41 -2.31 1.90; O -1.34 2.59 -1.60; O -0.96 1.44 2.84; Si -0.89 2.69 1.79; N -2.06 -2.78 0.34"}}}}, "doubts": ["Some of these results are doubtful; see the notes after them."], "notes_on_the_results": {"doubts": ["At charge 0 in cell 3, the guest binds to or undoes a flaw of the cell's own (N with 2 bonds), which may hold some of the charge, and may be rarer in a real film.", "At charge +1 in cell 3, the guest binds to or undoes a flaw of the cell's own (N with 2 bonds), which may hold some of the charge, and may be rarer in a real film.", "At charge +2 in cell 2, the guest binds to or undoes a flaw of the cell's own (Si with 5 bonds), which may hold some of the charge, and may be rarer in a real film.", "At charge +2 in cell 3, the guest binds to or undoes a flaw of the cell's own (N with 2 bonds), which may hold some of the charge, and may be rarer in a real film.", "At charge +3 in cell 2, in r²SCAN, r²SCAN+rVV10, PBEsol, HSE06 and DD-PBE0, a hole lies in the film, or in a new bond between its anions.", "At charge +3 in cell 2, the guest binds to or undoes a flaw of the cell's own (Si with 5 bonds), which may hold some of the charge, and may be rarer in a real film.", "At charge +3 in cell 3, the guest binds to or undoes a flaw of the cell's own (N with 2 bonds), which may hold some of the charge, and may be rarer in a real film."]}, "run_times": ["the guest's starting places, by geometry alone, 3 runs: 7 to 10 s each on 4 vCPUs (AMD EPYC 9755).", "relaxations with a learned potential, and not DFT, 30 runs (111 atoms): 5 to 36 s each on one shared H100.", "relaxations at each charge, in r²SCAN at the searches' cutoff, in our DFT code, 3 runs (111 atoms): 144 to 161 s each on one H100.", "relaxations at each charge, in r²SCAN at the searches' cutoff, in our DFT code, 6 runs (111 atoms): 119 to 715 s each on 4 vCPUs (AMD EPYC 9755, AMD EPYC 9845).", "single points in r²SCAN, then r²SCAN+rVV10, then PBEsol, with the search for lower states, in our DFT code, 18 runs (110 to 111 atoms): 54 to 385 s each on 8 vCPUs (AMD EPYC, AMD EPYC 9755).", "single points in HSE06, then DD-PBE0, with the search for lower states, in our DFT code, 3 runs (110 atoms): 12 to 15 s each on one H200.", "relaxations of the film with the guest taken out, in r²SCAN at the searches' cutoff, in our DFT code, 3 runs (110 atoms): 234 to 360 s each on 4 vCPUs (AMD EPYC 9755).", "single points in r²SCAN, with the search for lower states, in our DFT code, 2 runs (110 atoms): 44 to 68 s each on 8 vCPUs (AMD EPYC 9755).", "single points in HSE06, then DD-PBE0, with the search for lower states, in our DFT code, 15 runs (111 atoms): 27 to 54 s each on one H100.", "the free atom in r²SCAN, in our DFT code (1 atoms): 597 s on 8 vCPUs (Intel Xeon).", "the free atom in r²SCAN+rVV10, in our DFT code (1 atoms): 1,055 s on 8 vCPUs (Intel Xeon).", "the free atom in PBEsol, in our DFT code (1 atoms): 42 s on 8 vCPUs (AMD EPYC).", "the free atom in HSE06, in our DFT code (1 atoms): 280 s on 8 vCPUs (Intel Xeon).", "the free atom in DD-PBE0, in our DFT code (1 atoms): 137 s on 8 vCPUs (Intel Xeon).", "the guest's own crystal, relaxed in r²SCAN, in our DFT code (1 atoms): 18 s on 8 vCPUs (Intel Xeon).", "the guest's own crystal, relaxed in r²SCAN+rVV10, in our DFT code (1 atoms): 19 s on 8 vCPUs (Intel Xeon).", "the guest's own crystal, relaxed in PBEsol, in our DFT code (1 atoms): 13 s on 8 vCPUs (Intel Xeon)."]}